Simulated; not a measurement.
{"material": "amorphous Ga₂O₃ on monolayer MoSe₂", "family": "amorphous insulators on monolayer channels", "design": {"channel": "MoSe2", "host": "Ga", "guest": null, "share": 0.3, "nitrogen": 0}, "what": "one periodic stack of amorphous Ga₂O₃ and monolayer MoSe₂, with two interfaces", "formula": "Ga58Mo12H8O91Se24", "method": "A stack is periodic, with one perfect trigonal prismatic sheet of 12 formula units between the two faces of a film of the insulator. The film was melted and quenched alone by the learned potential PET-MAD, with every mass set to 25 u, and four hydrogens on each face, which extra anions balance (two H₂O in an oxide). Restraints kept it within 21 Å, the anions apart, and each hydrogen on an anion near its face. That potential, with D3's dispersion, laid the sheet on the film and set the stack's height. Then r²SCAN+rVV10 relaxed its atoms for up to about eight steps at Γ, and r²SCAN at one other k-point lined up the sheet and the film's middle by the potentials at their atoms. The insulator's edges are medians over 6 cells of the glass alone, which PET-MAD quenched and r²SCAN relaxed. They are from PBE0 with 1/ε∞ of exact exchange, in one snapshot of PET-MAD's zero-point and 300 K vibrations. The sheet is cut from the 2H crystal, as r²SCAN+rVV10 relaxes that. Its edges are the free sheet's in HSE06, each moved as spin–orbit coupling moves r²SCAN's. The code is our DFT code, but for the crystal, the spin–orbit shifts and the glass's ε∞, which are VASP's.", "check_against_measurements": {"summary": "This method failed its check, against 20 barriers for holes by photoemission on MoS₂ and WS₂ of one or more layers. A change of insulator was 1.31 eV off (root mean square), where 0.5 was allowed and predicting no change gives 1.28. The values were 1.0 eV off, and the worst, one each of TiO₂ and ZnO, 2.5 eV. Three changes of channel on silica were 0.95 eV off, against 0.57. Six conduction edges by internal photoemission were from 0.4 eV too low to 1.4 eV too high. These figures are from before hydrogen was tethered to the anions in the melt. The channel's gap, which the barrier for electrons subtracts, is unchecked, as are the density, the permittivity and the bonds.", "properties": {}}, "caveats": ["The barriers rest on the dipoles of the film's faces, which the potential and the assumed amount of hydrogen set, and the standard errors leave that out. The potential feels no long-range field, and nothing keeps a film unpolarised. So a stack's barriers are for the film's middle, between faces whose own can differ by 2 eV. An insulator that is grown on a sheet may meet it quite differently, and its screening of the sheet's gap isn't included.", "A stack has a gap if r²SCAN gives it over 0.3 eV at its one k-point. The others are averaged in, and the mean is unsound if they are the majority.", "By our own rule, a cell is partly crystallised if its cations' strongest Bragg peak is over half a perfect crystal's. Glassy ones have 0.15 to 0.4 of it, and some lie between.", "The hybrid's gaps of these glasses can miss those of real films by about 2 eV either way. Silica's is 9.9 eV against a measured 8.9 (Afanas'ev and Stesmans, 2000).", "The quick quench leaves defects in some films, such as molecules of water, or silicon with under four anions."], "this_stack": {"electron_barrier_ev": 0.104, "hole_barrier_ev": 2.783, "r2scan_gap_at_one_k_point_ev": 1.902}, "mean_of_all_stacks": {"electron_barrier_ev": -0.38, "hole_barrier_ev": 3.267, "percent_with_a_gap": 100.0}, "partly_crystallised": false, "strongest_bragg_peak_of_the_cations": 0.256, "closest_pair_across_without_hydrogen": {"atoms": "Se–O", "angstrom": 2.98}, "hydrogens_on_no_anion": 0, "oxygens_with_two_or_more_hydrogens": 1, "quench_ps": 15.3, "structure_from_learned_potential": {"lattice_angstrom": [[11.46, 0.0, 0.0], [-5.73, 9.924, 0.0], [0.0, 0.0, 25.941]], "sites_fractional": [["Mo", 0.1666, 0.657, 0.0583], ["Se", 0.8348, 0.3246, 0.9935], ["Se", 0.8329, 0.325, 0.1205], ["Mo", 0.3339, 0.9889, 0.0581], ["Se", 0.0013, 0.6579, 0.9939], ["Se", 0.9994, 0.6556, 0.1222], ["Mo", 0.1678, 0.156, 0.0578], ["Se", 0.834, 0.8232, 0.9941], ["Se", 0.8329, 0.8233, 0.122], ["Mo", 0.3329, 0.4904, 0.0582], ["Se", 0.0001, 0.1571, 0.9947], ["Se", 0.0013, 0.1565, 0.1209], ["Mo", 0.4998, 0.824, 0.0581], ["Se", 0.1672, 0.4912, 0.9942], ["Se", 0.1662, 0.4901, 0.1221], ["Mo", 0.5009, 0.3237, 0.0574], ["Se", 0.1665, 0.9858, 0.9956], ["Se", 0.1673, 0.9899, 0.122], ["Mo", 0.6672, 0.6569, 0.058], ["Se", 0.3342, 0.3244, 0.9943], ["Se", 0.334, 0.3232, 0.1215], ["Mo", 0.8334, 0.9896, 0.058], ["Se", 0.4998, 0.657, 0.9945], ["Se", 0.5001, 0.6573, 0.1216], ["Mo", 0.6675, 0.1575, 0.0571], ["Se", 0.3332, 0.8228, 0.9939], ["Se", 0.3333, 0.8233, 0.1222], ["Mo", 0.8339, 0.4915, 0.0572], ["Se", 0.4998, 0.1562, 0.9933], ["Se", 0.501, 0.1566, 0.1205], ["Mo", 0.9993, 0.8218, 0.0586], ["Se", 0.6668, 0.491, 0.9935], ["Se", 0.6671, 0.4899, 0.1215], ["Mo", 0.0007, 0.3246, 0.058], ["Se", 0.667, 0.9897, 0.9938], ["Se", 0.6674, 0.9918, 0.1216], ["O", 0.2331, 0.6568, 0.6257], ["O", 0.4442, 0.9232, 0.4528], ["O", 0.1102, 0.5014, 0.5124], ["Ga", 0.5381, 0.0087, 0.7568], ["Ga", 0.4731, 0.7205, 0.764], ["O", 0.8701, 0.2568, 0.4862], ["O", 0.1426, 0.7761, 0.5487], ["Ga", 0.8212, 0.8054, 0.5775], ["O", 0.1463, 0.1185, 0.8995], ["Ga", 0.2657, 0.8357, 0.8137], ["O", 0.9219, 0.8474, 0.7301], ["O", 0.6361, 0.5957, 0.717], ["O", 0.161, 0.0542, 0.4225], ["O", 0.079, 0.9421, 0.3192], ["O", 0.5139, 0.8803, 0.6035], ["O", 0.4211, 0.5353, 0.4726], ["Ga", 0.5402, 0.6035, 0.6581], ["Ga", 0.1025, 0.826, 0.6126], ["Ga", 0.1078, 0.9712, 0.8507], ["Ga", 0.5696, 0.4953, 0.7846], ["O", 0.4307, 0.093, 0.7601], ["O", 0.7752, 0.4036, 0.6698], ["O", 0.7265, 0.8818, 0.3257], ["Ga", 0.3026, 0.9981, 0.7108], ["Ga", 0.7067, 0.2183, 0.6766], ["O", 0.9296, 0.6163, 0.7754], ["O", 0.8323, 0.9763, 0.5759], ["Ga", 0.5561, 0.2509, 0.392], ["Ga", 0.25, 0.274, 0.6909], ["O", 0.7363, 0.0927, 0.3946], ["Ga", 0.1983, 0.6466, 0.5561], ["Ga", 0.7652, 0.7886, 0.4628], ["Ga", 0.118, 0.0946, 0.3609], ["O", 0.4271, 0.3914, 0.6791], ["Ga", 0.5993, 0.3877, 0.6869], ["O", 0.8732, 0.8473, 0.3931], ["O", 0.2846, 0.9953, 0.8481], ["O", 0.4646, 0.3377, 0.4114], ["O", 0.0815, 0.1383, 0.5235], ["Ga", 0.5145, 0.1199, 0.2796], ["Ga", 0.7439, 0.762, 0.7509], ["O", 0.4804, 0.5715, 0.3594], ["O", 0.7663, 0.6569, 0.3213], ["Ga", 0.8052, 0.272, 0.4224], ["Ga", 0.8684, 0.6543, 0.8367], ["O", 0.4882, 0.8437, 0.2447], ["O", 0.9335, 0.8386, 0.4985], ["O", 0.4592, 0.1112, 0.3484], ["O", 0.5345, 0.2, 0.6598], ["Ga", 0.5436, 0.4738, 0.4599], ["O", 0.9492, 0.124, 0.7155], ["O", 0.6608, 0.0016, 0.5109], ["O", 0.4158, 0.3261, 0.8153], ["O", 0.4507, 0.8397, 0.3412], ["O", 0.9911, 0.3945, 0.404], ["O", 0.5312, 0.3731, 0.5183], ["O", 0.6909, 0.615, 0.431], ["Ga", 0.9349, 0.3753, 0.5437], ["Ga", 0.4103, 0.1055, 0.6094], ["O", 0.1648, 0.6659, 0.8375], ["Ga", 0.0648, 0.5431, 0.663], ["O", 0.2285, 0.8422, 0.355], ["O", 0.6386, 0.8187, 0.4221], ["O", 0.1796, 0.862, 0.7543], ["Ga", 0.9507, 0.1983, 0.6434], ["O", 0.0088, 0.372, 0.3001], ["Ga", 0.0524, 0.5543, 0.7884], ["O", 0.6989, 0.1705, 0.7467], ["O", 0.4374, 0.5578, 0.7942], ["O", 0.6931, 0.7724, 0.6348], ["O", 0.9387, 0.235, 0.5751], ["O", 0.9715, 0.6106, 0.4584], ["O", 0.0673, 0.066, 0.8071], ["O", 0.8045, 0.471, 0.853], ["Ga", 0.8657, 0.1042, 0.5211], ["Ga", 0.023, 0.5458, 0.2928], ["O", 0.4395, 0.6734, 0.6926], ["O", 0.7567, 0.3575, 0.554], ["O", 0.187, 0.3353, 0.7479], ["O", 0.48, 0.0851, 0.5485], ["Ga", 0.3907, 0.7817, 0.6567], ["O", 0.2427, 0.3869, 0.3763], ["O", 0.9329, 0.3647, 0.7922], ["O", 0.6265, 0.476, 0.6207], ["O", 0.2542, 0.6395, 0.4146], ["O", 0.7353, 0.3501, 0.371], ["O", 0.2724, 0.9532, 0.6386], ["Ga", 0.2698, 0.0088, 0.326], ["O", 0.5991, 0.2092, 0.8446], ["Ga", 0.8338, 0.2706, 0.2683], ["O", 0.5608, 0.3979, 0.3141], ["O", 0.7542, 0.1007, 0.649], ["Ga", 0.318, 0.8048, 0.2881], ["O", 0.2785, 0.1928, 0.3247], ["O", 0.4334, 0.9257, 0.6983], ["Ga", 0.2911, 0.385, 0.8073], ["Ga", 0.7313, 0.3155, 0.7976], ["Ga", 0.3428, 0.827, 0.3986], ["O", 0.9602, 0.6199, 0.3411], ["Ga", 0.0338, 0.0344, 0.7402], ["Ga", 0.1349, 0.1164, 0.5861], ["O", 0.8628, 0.6629, 0.5717], ["O", 0.983, 0.511, 0.5958], ["O", 0.3442, 0.9741, 0.2654], ["Ga", 0.7639, 0.4911, 0.3253], ["Ga", 0.4642, 0.3912, 0.5831], ["Ga", 0.9756, 0.7056, 0.5131], ["O", 0.8745, 0.0111, 0.4594], ["Ga", 0.4326, 0.1694, 0.8225], ["O", 0.8358, 0.4356, 0.2684], ["O", 0.8804, 0.2033, 0.2142], ["O", 0.0187, 0.6959, 0.6626], ["O", 0.987, 0.8027, 0.8705], ["O", 0.9826, 0.353, 0.6791], ["O", 0.4395, 0.5392, 0.5899], ["O", 0.2049, 0.0978, 0.7086], ["Ga", 0.6079, 0.9256, 0.3013], ["O", 0.6354, 0.3847, 0.7582], ["Ga", 0.0112, 0.7479, 0.7277], ["Ga", 0.3548, 0.5547, 0.4089], ["O", 0.0279, 0.9312, 0.6015], ["O", 0.4335, 0.8497, 0.7961], ["O", 0.1917, 0.3484, 0.8659], ["Ga", 0.8029, 0.4931, 0.6045], ["O", 0.3319, 0.2079, 0.5902], ["Ga", 0.4845, 0.9238, 0.5336], ["O", 0.7164, 0.6548, 0.8126], ["Ga", 0.6032, 0.2537, 0.5179], ["O", 0.1403, 0.5883, 0.7275], ["Ga", 0.3995, 0.3708, 0.3494], ["Ga", 0.081, 0.544, 0.4456], ["Ga", 0.0412, 0.0168, 0.4722], ["Ga", 0.6204, 0.967, 0.442], ["O", 0.6694, 0.1095, 0.2845], ["O", 0.6516, 0.8494, 0.7584], ["O", 0.5427, 0.2554, 0.2358], ["O", 0.6249, 0.2186, 0.4518], ["Ga", 0.6656, 0.7047, 0.3654], ["Ga", 0.8298, 0.9923, 0.3837], ["Ga", 0.4817, 0.6494, 0.5314], ["Ga", 0.0034, 0.295, 0.7437], ["Ga", 0.6889, 0.9319, 0.6199], ["O", 0.1834, 0.6504, 0.2636], ["Ga", 0.9467, 0.7765, 0.3447], ["O", 0.6678, 0.7314, 0.5261], ["O", 0.9883, 0.1418, 0.357], ["O", 0.3763, 0.7319, 0.5273], ["O", 0.1293, 0.2282, 0.6361], ["Ga", 0.0668, 0.3286, 0.3588], ["H", 0.4673, 0.2225, 0.2129], ["H", 0.9772, 0.2527, 0.2126], ["H", 0.4865, 0.7658, 0.23], ["H", 0.5445, 0.3537, 0.2798], ["H", 0.7491, 0.4276, 0.8828], ["H", 0.117, 0.3657, 0.8634], ["H", 0.2123, 0.1458, 0.9267], ["H", 0.154, 0.2031, 0.8833]]}, "structure_after_r2scan": {"lattice_angstrom": [[11.46, 0.0, 0.0], [-5.73, 9.924, 0.0], [0.0, 0.0, 25.941]], "sites_fractional": [["Mo", 0.1529, 0.6214, 0.0605], ["Se", 0.8203, 0.2885, 0.9959], ["Se", 0.8185, 0.2897, 0.1238], ["Mo", 0.3193, 0.9536, 0.0602], ["Se", 0.9871, 0.6221, 0.9959], ["Se", 0.9859, 0.621, 0.1245], ["Mo", 0.1533, 0.1207, 0.0603], ["Se", 0.8194, 0.7879, 0.9961], ["Se", 0.8195, 0.7877, 0.1246], ["Mo", 0.3194, 0.4557, 0.061], ["Se", 0.9854, 0.1216, 0.9969], ["Se", 0.9874, 0.1208, 0.1241], ["Mo", 0.4865, 0.7889, 0.0605], ["Se", 0.1529, 0.4547, 0.9966], ["Se", 0.1522, 0.4548, 0.1251], ["Mo", 0.4878, 0.2881, 0.0605], ["Se", 0.1525, 0.9527, 0.9965], ["Se", 0.1528, 0.954, 0.1245], ["Mo", 0.6529, 0.6216, 0.0604], ["Se", 0.322, 0.2903, 0.9975], ["Se", 0.3201, 0.2876, 0.1246], ["Mo", 0.8194, 0.9543, 0.0605], ["Se", 0.4857, 0.6218, 0.9966], ["Se", 0.4869, 0.6225, 0.1248], ["Mo", 0.6534, 0.1215, 0.0599], ["Se", 0.3196, 0.7874, 0.9961], ["Se", 0.3192, 0.7879, 0.1247], ["Mo", 0.8199, 0.4557, 0.0598], ["Se", 0.4861, 0.1209, 0.9959], ["Se", 0.486, 0.1192, 0.1237], ["Mo", 0.9857, 0.7874, 0.0604], ["Se", 0.653, 0.4552, 0.9959], ["Se", 0.6542, 0.4555, 0.1244], ["Mo", 0.986, 0.2884, 0.0608], ["Se", 0.6532, 0.9545, 0.9961], ["Se", 0.6541, 0.9561, 0.1245], ["O", 0.2364, 0.6662, 0.6249], ["O", 0.448, 0.9325, 0.4523], ["O", 0.1121, 0.5115, 0.5114], ["Ga", 0.5399, 0.0178, 0.7565], ["Ga", 0.475, 0.7285, 0.7636], ["O", 0.8748, 0.2656, 0.4851], ["O", 0.146, 0.7855, 0.5481], ["Ga", 0.8234, 0.8136, 0.5769], ["O", 0.15, 0.1207, 0.9005], ["Ga", 0.268, 0.843, 0.8132], ["O", 0.9239, 0.8553, 0.7294], ["O", 0.638, 0.6017, 0.7158], ["O", 0.1647, 0.0645, 0.4224], ["O", 0.0821, 0.951, 0.3193], ["O", 0.5174, 0.8891, 0.6029], ["O", 0.4246, 0.5442, 0.472], ["Ga", 0.5421, 0.6125, 0.6575], ["Ga", 0.1052, 0.8341, 0.6121], ["Ga", 0.1105, 0.9773, 0.8508], ["Ga", 0.5719, 0.5023, 0.7841], ["O", 0.4326, 0.1018, 0.7588], ["O", 0.7783, 0.4114, 0.6687], ["O", 0.7292, 0.8911, 0.3256], ["Ga", 0.3046, 0.0058, 0.7099], ["Ga", 0.7072, 0.2259, 0.6756], ["O", 0.9316, 0.6231, 0.7744], ["O", 0.8351, 0.9847, 0.5757], ["Ga", 0.5589, 0.2585, 0.3913], ["Ga", 0.2521, 0.282, 0.6903], ["O", 0.7405, 0.1018, 0.3939], ["Ga", 0.2021, 0.6562, 0.5552], ["Ga", 0.7673, 0.7974, 0.4621], ["Ga", 0.1227, 0.1044, 0.3603], ["O", 0.4288, 0.3988, 0.6765], ["Ga", 0.6034, 0.398, 0.686], ["O", 0.8765, 0.8563, 0.3925], ["O", 0.2875, 0.002, 0.8473], ["O", 0.469, 0.3473, 0.4104], ["O", 0.081, 0.1455, 0.5231], ["Ga", 0.5156, 0.1291, 0.2779], ["Ga", 0.7458, 0.768, 0.7503], ["O", 0.4847, 0.5807, 0.3588], ["O", 0.77, 0.6659, 0.3215], ["Ga", 0.8082, 0.2807, 0.4215], ["Ga", 0.8704, 0.6597, 0.836], ["O", 0.4916, 0.8528, 0.2449], ["O", 0.9359, 0.8472, 0.498], ["O", 0.4618, 0.1203, 0.3473], ["O", 0.5361, 0.2093, 0.6589], ["Ga", 0.5465, 0.4819, 0.4595], ["O", 0.9516, 0.1319, 0.715], ["O", 0.6651, 0.0098, 0.5101], ["O", 0.4183, 0.3328, 0.8144], ["O", 0.4541, 0.8496, 0.3405], ["O", 0.9944, 0.4044, 0.403], ["O", 0.5342, 0.3821, 0.5181], ["O", 0.6939, 0.6238, 0.4308], ["Ga", 0.9379, 0.3841, 0.5427], ["Ga", 0.4126, 0.1141, 0.6084], ["O", 0.1667, 0.6726, 0.8365], ["Ga", 0.0686, 0.5518, 0.6623], ["O", 0.23, 0.8512, 0.3558], ["O", 0.6397, 0.8259, 0.4218], ["O", 0.1825, 0.87, 0.7536], ["Ga", 0.9531, 0.2073, 0.6429], ["O", 0.0141, 0.3804, 0.2994], ["Ga", 0.0547, 0.5617, 0.7872], ["O", 0.7006, 0.1785, 0.7455], ["O", 0.4396, 0.5646, 0.7929], ["O", 0.6958, 0.7805, 0.6343], ["O", 0.9412, 0.2446, 0.5747], ["O", 0.9796, 0.6255, 0.4567], ["O", 0.0714, 0.0726, 0.8068], ["O", 0.8044, 0.4761, 0.8517], ["Ga", 0.8708, 0.1133, 0.5208], ["Ga", 0.0263, 0.5524, 0.292], ["O", 0.4425, 0.6821, 0.6919], ["O", 0.7607, 0.3679, 0.552], ["O", 0.1903, 0.3428, 0.7475], ["O", 0.4845, 0.0941, 0.5482], ["Ga", 0.3941, 0.7909, 0.656], ["O", 0.247, 0.3967, 0.376], ["O", 0.9347, 0.3727, 0.7908], ["O", 0.6305, 0.484, 0.6195], ["O", 0.2593, 0.6492, 0.4141], ["O", 0.738, 0.3597, 0.3706], ["O", 0.2755, 0.9613, 0.6377], ["Ga", 0.2724, 0.0159, 0.3257], ["O", 0.6005, 0.2122, 0.8424], ["Ga", 0.8385, 0.2764, 0.2677], ["O", 0.5647, 0.4082, 0.3126], ["O", 0.7569, 0.1098, 0.6483], ["Ga", 0.3237, 0.8127, 0.2863], ["O", 0.2825, 0.2024, 0.3245], ["O", 0.4365, 0.9345, 0.6977], ["Ga", 0.2942, 0.3923, 0.8071], ["Ga", 0.7334, 0.3225, 0.7965], ["Ga", 0.3468, 0.8368, 0.3978], ["O", 0.963, 0.6276, 0.3396], ["Ga", 0.0364, 0.0424, 0.7399], ["Ga", 0.1369, 0.1246, 0.5856], ["O", 0.8664, 0.6718, 0.5711], ["O", 0.9859, 0.5192, 0.5953], ["O", 0.3457, 0.981, 0.2652], ["Ga", 0.7671, 0.4995, 0.3241], ["Ga", 0.4665, 0.3993, 0.5832], ["Ga", 0.9793, 0.7153, 0.5123], ["O", 0.8766, 0.0185, 0.4588], ["Ga", 0.434, 0.1757, 0.8217], ["O", 0.8391, 0.4407, 0.2678], ["O", 0.8808, 0.1897, 0.22], ["O", 0.022, 0.7043, 0.6621], ["O", 0.99, 0.8079, 0.8693], ["O", 0.9885, 0.3627, 0.6786], ["O", 0.444, 0.5489, 0.5893], ["O", 0.2068, 0.1054, 0.7075], ["Ga", 0.6123, 0.9371, 0.3009], ["O", 0.6384, 0.3931, 0.7572], ["Ga", 0.0137, 0.7564, 0.7273], ["Ga", 0.3596, 0.5646, 0.4081], ["O", 0.031, 0.9398, 0.6011], ["O", 0.4359, 0.8578, 0.7953], ["O", 0.1972, 0.3528, 0.8661], ["Ga", 0.8059, 0.501, 0.6034], ["O", 0.3332, 0.2152, 0.5888], ["Ga", 0.4893, 0.9333, 0.5328], ["O", 0.719, 0.6611, 0.8117], ["Ga", 0.6052, 0.2626, 0.5169], ["O", 0.1446, 0.5983, 0.7266], ["Ga", 0.4037, 0.3805, 0.3485], ["Ga", 0.0853, 0.5541, 0.4443], ["Ga", 0.0434, 0.0247, 0.4716], ["Ga", 0.6244, 0.9761, 0.4412], ["O", 0.6701, 0.1192, 0.2849], ["O", 0.6538, 0.8555, 0.7577], ["O", 0.5438, 0.2646, 0.2345], ["O", 0.6277, 0.2265, 0.4511], ["Ga", 0.6688, 0.7145, 0.3645], ["Ga", 0.8344, 0.0021, 0.3828], ["Ga", 0.4851, 0.6582, 0.5307], ["Ga", 0.0065, 0.3028, 0.7432], ["Ga", 0.6922, 0.9407, 0.6197], ["O", 0.187, 0.6584, 0.2636], ["Ga", 0.9509, 0.7845, 0.3449], ["O", 0.6713, 0.741, 0.5257], ["O", 0.993, 0.1517, 0.357], ["O", 0.38, 0.7409, 0.5267], ["O", 0.1314, 0.2364, 0.6355], ["Ga", 0.0714, 0.3382, 0.3584], ["H", 0.4707, 0.2332, 0.21], ["H", 0.9775, 0.2315, 0.2178], ["H", 0.4947, 0.7845, 0.2243], ["H", 0.5475, 0.3646, 0.2781], ["H", 0.7552, 0.4336, 0.8828], ["H", 0.1374, 0.3884, 0.8702], ["H", 0.2196, 0.1494, 0.9265], ["H", 0.156, 0.205, 0.8851]]}, "definitions": "The barrier for holes is the channel's valence edge less the insulator's, and that for electrons is the insulator's conduction edge less the channel's. By our own rule, the glass's valence edge passes over one filled level for every 20 anions, which in oxides usually puts it 0.2 to 0.7 eV under the highest, and with nitrogen can put it further. Its conduction edge passes over up to as many empty levels that are spread over fewer than ten atoms.", "run_times": ["r²SCAN and HSE06 on the channel in our DFT code, 2 runs (3 to 12 atoms): 10 to 58 s each on 16 vCPUs (AMD EPYC).", "melt, quench and vibrations of the glass with PET-MAD, 6 runs (125 atoms): 2,142 to 2,286 s each on 4 vCPUs (AMD EPYC).", "r²SCAN relaxation of the glass in our DFT code, 6 runs (125 atoms): 135 to 645 s each on 16 vCPUs (AMD EPYC, Intel Xeon).", "levels of the glass in our DFT code, once with HSE06 and twice with dielectric-dependent PBE0, 6 runs (125 atoms): 434 to 827 s each on 16 vCPUs (AMD EPYC).", "melt and quench of the film with PET-MAD, 16 runs (157 atoms): 2,646 to 3,785 s each on 4 vCPUs (AMD EPYC).", "relaxation of the sheet on the film with PET-MAD and D3, 16 runs (193 atoms): 427 to 853 s each on 4 vCPUs (AMD EPYC, Intel Xeon).", "r²SCAN+rVV10 relaxation of the stack in our DFT code, 15 runs (193 atoms): 81 to 171 s each on 16 vCPUs (AMD EPYC, Intel Xeon).", "r²SCAN+rVV10 relaxation of the stack in our DFT code, with no result as it stopped with an error, 2 runs: 254 to 719 s each on 16 vCPUs (AMD EPYC, Intel Xeon)."]}